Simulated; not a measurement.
{"formula": "Ru2SnGe", "space_group": "P4/mmm", "property": "Bader charges", "method": {"name": "r²SCAN, with Bader's analysis of the density", "program": "our DFT code", "known_error": "In our tests on over 100 crystals, our DFT code's and VASP's mean charges of an element differed by 0.01 e in the median, and by about 0.3 e at most, in perchlorates, where our DFT code's match a calculation with all the electrons."}, "notes": ["A Bader charge is not an oxidation state: in a salt it's usually smaller, and in an alloy it also counts how the atoms share the space.", "Our own script averages the atoms' charges, and gives any maximum of the density on a bond between two like atoms of a non-metal or metalloid to those atoms.", "Electrons between the atoms, as in an electride, count as an atom's unless the density has a maximum there.", "The values leave out spin–orbit coupling."], "values": {"mean_charges_e": {"Ru": -0.49, "Sn": 0.64, "Ge": 0.34}, "mean_basin_volumes_Å3": {"Ru": 16.3, "Sn": 15.1, "Ge": 12.7}}, "structure": {"cell": {"a": 3.094, "c": 6.302}, "sites": [["Ru", "2g", 0, 0, 0.2686], ["Sn", "1c", 0.5, 0.5, 0], ["Ge", "1d", 0.5, 0.5, 0.5]], "relaxed_in": "r²SCAN", "starting_structure": "a calculated one from the Alexandria database"}, "ground_state": {"method": "r²SCAN", "program": "our DFT code", "energy_above_hull_meV_per_atom": 92, "magnetic_order": "none"}, "run_times": {"this_property": ["Our DFT code, r²SCAN single point with Bader charges (4 atoms, 3,388 k-points): 32 s on 4 vCPUs (Intel Xeon)."]}}